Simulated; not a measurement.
{"case": "Y in place of Ni at the interface of NiSi₂(110) on Si(110)", "method": "The results below are calculated by density functional theory, and not measured. Each follows the name of its functional. The learned potential PET-MAD relaxed 122 starting structures. From its lowest, undistorted sites and displacements of the best, r²SCAN in our DFT code (PAW, 500 eV, Gaussian smearing of 0.1 eV) relaxed 16 to 0.02 eV/Å on a shifted 3×3 k-mesh, and gave the listed sites' values on 6×5. The slab has a dipole correction. Its two ends are held, at the distance that PET-MAD's relaxation or else the clean cell gave, unless r²SCAN's stress across it was over 0.3 GPa and so reset that. HSE06, also in our DFT code, ran on the whole cell at r²SCAN's structures. Its value is its difference from r²SCAN on 4×3, added to r²SCAN's. Taking that on 3×3 instead moves the energies and shifts that are given by up to 0.02 eV. For 2 of HSE06's sites our DFT code warned that a state with a gap or unpaired electrons might lie lower, which wasn't pursued. Band edges are the bulk crystal's in the same functional, placed in the cell by the potential at its atoms. For the lower density, only each region's lowest site, and any undistorted rival of a distorted one, were relaxed again by r²SCAN in a wider cell, with spin where they had it and values on 3×3. The meshes leave a change of under about 0.03 eV between the densities unresolved. A site has spin only where a moment is given. Nothing has spin–orbit coupling.", "check_against_measurements": "This method failed its check against measurements: r²SCAN missed 14 segregation and partition energies at silicides and germanides by 0.46 eV (root mean square), against 0.28 eV for guessing zero, though nearly all of those rest on one study each and about half weren't at equilibrium. Its shifts at the lowest site missed 22 measured changes in the effective barrier, mostly at unknown densities of dopant, by 0.26 eV, against 0.29 eV for guessing no change, and had the right sign for only 11 of the 15 that were 0.1 eV or more. No measurement tested the segregation energy from the semiconductor's interior, which site is lowest, the barriers themselves, or any value in HSE06 or at the lower density.", "numerical_checks": "In 24 cases at contacts, r²SCAN single points in VASP came within 0.08 eV of our DFT code's for one segregation energy each and any shift, and a finer k-mesh moved those by up to 0.04 eV. A longer search found no lower site for that energy but for a form of Se in Si that only a dense sheet can take. A slab thinner by a fifth moved four dopants' energies at one contact by up to 0.07 eV from the semiconductor's interior and 0.13 eV from the metal's.", "limits": "This is one ordered interface at 0 K, with one dopant atom in each cell. It has no steps, dislocations, vacancies, clusters or second phases, which can dominate a real sample, and nothing tests whether so much of the dopant would dissolve.", "interface": "Calculated figures here are r²SCAN's, unless another method is named. NiSi₂ (fluorite type, space group Fm-3m, with a = 5.39 Å before straining) is laid with its (110) face on Si(110), and its [0 0 1] direction along the semiconductor's [0 0 1]. The semiconductor has r²SCAN's own lattice, and the contact is strained to fit it, by +1.1% both along that direction and across it. That leaves it under a mean tension of 2.0 GPa, which a relaxed film lacks. That stress lowers a dopant's energy inside the contact by about 0.06 eV for each 5 Å³ that it adds, and does the opposite for one that shrinks the crystal. The Si ends in a plane of 6 Si. The next plane has 6 Si and 3 Ni, and the one over it 6 Si and 3 Ni. The bonds from the semiconductor to the contact, up to 1.2 times the sum of the covalent radii, are 6 Si–Si of 2.37 to 2.61 Å and 3 Si–Ni of 2.37 Å. The slab has 29 Å of the semiconductor under 15 Å of the contact. The contact's far face is held on the strained crystal's sites, and is bare. Hydrogen closes every bond of the semiconductor's far face. The learned potential PET-MAD searched over where each crystal ends and how the two lie, with single atoms of Ni and Si added or removed, and r²SCAN relaxed 10 of its lowest structures. The lowest of those was taken. Short anneals with that potential then found no lower arrangement of the same atoms. The search may have missed a lower structure, and kept only abrupt ones, so any mixing or further reaction of the two crystals is left out. The structure wasn't compared with a measured one.", "definitions": "The segregation energy is that of the cell with Y on the lowest site found at the interface, less that with it on the lowest found in one side's interior, both in place of Ni. It is negative where the dopant prefers the interface, which reaches from about 3.9 Å under the boundary to 3.8 Å over it. The boundary is the height at which Si, below, meets NiSi₂. The energies in sites count from that lowest site at the interface. Every cell is neutral and has one dopant, so in an interior too the dopants form a sheet. Its carriers can pass to the other side, 1 to 2 nm away, so that reference isn't a bulk crystal's at a set Fermi level. The shift is the doped cell's barrier for electrons less the clean cell's, from the electrostatic potential at the deep atoms of each side, so that it includes any band bending in the first 1 to 2 nm. The barrier for holes changes by as much the other way. A barrier lies between the Fermi level and a band edge of bulk Si, and is negative where the Fermi level is in that band. Y was also tried in place of Si or as an interstitial, with DFT only where the potential put that near the lowest. Sites that replace different atoms are compared at the chemical potentials that the crystals Si and NiSi₂ set.", "warnings": ["Some of these results are doubtful; see the notes after them."], "dopant_density_in_1e14_per_cm2": 1.59, "segregation_energy_eV": {"from the interior of NiSi₂": {"r2SCAN": -2.38, "HSE06": -2.04}}, "electron_barrier_shift_eV": {"r2SCAN": -0.19, "HSE06": -0.23}, "lowest_site_at_the_interface": {"relaxed_in": "r2SCAN", "place": "the interface", "sort": "in place of Ni", "height_over_the_boundary_A": -0.3, "neighbours": "12 Si at 2.71 to 3.43 Å", "replaces_atom": 92, "moved_off_that_site_A": 1.5}, "barriers_eV": {"r2SCAN": {"clean": {"for electrons": 0.33, "for holes": 0.45}, "doped": {"for electrons": 0.14, "for holes": 0.64}}, "HSE06": {"clean": {"for electrons": 0.46, "for holes": 0.69}, "doped": {"for electrons": 0.23, "for holes": 0.92}}}, "at_a_lower_density_in_r2SCAN": {"dopant_density_in_1e14_per_cm2": 0.8, "segregation_energy_eV": {"from the interior of NiSi₂": -2.67}, "electron_barrier_shift_eV": -0.09, "neighbours_at_the_interface": "11 Si at 2.69 to 3.34 Å"}, "over_all_sorts_of_site_in_r2SCAN": {"lowest_sort": {"at the interface": "in place of Si", "inside Si": "in place of Si", "inside NiSi₂": "in place of Si"}, "segregation_energy_eV": {"from the interior of Si": -2.84, "from the interior of NiSi₂": -1.43}, "electron_barrier_shift_eV": -0.12}, "sites": [{"relaxed_in": "r2SCAN", "place": "the interior of Si", "sort": "in place of Si", "height_over_the_boundary_A": -16.1, "neighbours": "6 Si at 2.71 to 3.25 Å", "replaces_atom": 45, "moved_off_that_site_A": 0.8, "largest_move_of_another_atom_A": 1.0, "counts_as_the_interface": false, "energy_eV": {"r2SCAN": 1.37}, "raises_the_upper_ends_levels_against_the_lowers_by_eV": {"r2SCAN": -0.17}}, {"relaxed_in": "r2SCAN", "place": "the interface", "sort": "in place of Ni", "height_over_the_boundary_A": -0.3, "neighbours": "12 Si at 2.71 to 3.43 Å", "replaces_atom": 92, "moved_off_that_site_A": 1.5, "counts_as_the_interface": true, "energy_eV": {"r2SCAN": 0.0, "HSE06": 0.0}, "electron_barrier_shift_eV": {"r2SCAN": -0.19, "HSE06": -0.23}}, {"relaxed_in": "r2SCAN", "place": "the first atomic layer of NiSi₂", "sort": "in place of Si", "height_over_the_boundary_A": 0.2, "neighbours": "3 Ni at 2.63 to 3.10 Å and 8 Si at 2.77 to 3.28 Å", "replaces_atom": 91, "moved_off_that_site_A": 0.8, "largest_move_of_another_atom_A": 0.7, "counts_as_the_interface": true, "energy_eV": {"r2SCAN": -1.47, "HSE06": -1.53}, "electron_barrier_shift_eV": {"r2SCAN": -0.12, "HSE06": -0.16}}, {"relaxed_in": "r2SCAN", "place": "the interior of NiSi₂", "sort": "in place of Si", "height_over_the_boundary_A": 8.5, "neighbours": "4 Ni at 2.54 to 2.56 Å and 6 Si at 2.80 to 2.84 Å", "replaces_atom": 135, "counts_as_the_interface": false, "energy_eV": {"r2SCAN": -0.03}}, {"relaxed_in": "r2SCAN", "place": "the interior of NiSi₂", "sort": "in place of Ni", "height_over_the_boundary_A": 8.5, "neighbours": "8 Si at 2.61 to 3.17 Å and 3 Ni at 3.14 to 3.23 Å", "replaces_atom": 133, "moved_off_that_site_A": 1.0, "largest_move_of_another_atom_A": 1.4, "counts_as_the_interface": false, "energy_eV": {"r2SCAN": 2.38, "HSE06": 2.04}}], "change_in_an_electrons_potential_energy": {"about": "In r²SCAN, with the dopant on that lowest site: the median over the other atoms in slices of 4 Å, against the deep atoms of Si.", "height_over_the_boundary_A": [-29, -25, -21, -17, -14, -10, -6, -2, 2, 6, 9, 13, 16], "eV": [0.0, 0.0, 0.0, 0.0, 0.0, -0.01, -0.02, 0.01, 0.2, 0.19, 0.19, 0.19, 0.19]}, "structures": {"about": "Cartesian positions in Å, both relaxed in r²SCAN. The doped one has the lowest site at the interface, and began from PET-MAD's relaxed structure. Atoms count from 1.", "cell": [[3.8496, 5.4442, 0.0], [-7.6993, 5.4442, 0.0], [0.0, 0.0, 60.1069]], "boundary_z": 37.58, "held_atoms": [1, 2, 3, 4, 13, 14, 15, 16, 25, 26, 27, 28, 37, 38, 39, 40, 41, 42, 142, 143, 144, 145, 146, 147, 160, 161, 162, 163, 164, 165, 178, 179, 180, 181, 182, 183], "clean": ["Si -1.930 8.170 7.656", "Si -3.856 4.066 7.655", "Si -3.855 5.438 9.564", "Si -1.930 6.798 9.565", "Si -1.926 8.160 11.488", "Si -3.850 4.078 11.488", "Si -3.847 5.438 13.412", "Si -1.922 6.801 13.412", "Si -1.918 8.161 15.338", "Si -3.843 4.079 15.338", "Si -3.839 5.440 17.263", "Si -1.914 6.802 17.264", "Si 1.919 2.726 7.656", "Si -3.855 9.510 7.656", "Si 3.844 5.438 9.565", "Si -5.780 6.798 9.564", "Si 1.924 2.716 11.488", "Si -3.850 9.522 11.488", "Si 3.852 5.438 13.412", "Si -5.771 6.801 13.412", "Si 1.932 2.717 15.338", "Si -3.843 9.523 15.338", "Si 3.860 5.440 17.263", "Si -5.764 6.802 17.264", "Si -1.930 2.726 7.655", "Si -0.006 4.066 7.656", "Si -0.006 5.438 9.565", "Si 1.919 6.797 9.564", "Si -1.926 2.715 11.487", "Si -0.001 4.077 11.488", "Si 0.003 5.438 13.412", "Si 1.928 6.801 13.412", "Si -1.918 2.717 15.337", "Si 0.007 4.079 15.338", "Si 0.011 5.440 17.263", "Si 1.936 6.802 17.263", "H -1.930 7.302 6.440", "H -3.857 4.933 6.439", "H -5.780 7.303 6.439", "H -3.855 10.377 6.439", "H -1.929 1.858 6.439", "H -0.006 4.934 6.439", "Si -1.910 8.162 19.189", "Si -3.835 4.080 19.189", "Si -3.831 5.441 21.114", "Si -1.906 6.803 21.115", "Si -1.902 8.164 23.040", "Si -3.827 4.082 23.039", "Si -3.823 5.442 24.963", "Si -1.898 6.805 24.966", "Si -1.895 8.165 26.892", "Si -3.819 4.083 26.888", "Si -3.815 5.444 28.812", "Si -1.890 6.806 28.819", "Si -1.886 8.167 30.746", "Si -3.811 4.084 30.735", "Si 1.939 2.718 19.189", "Si -3.835 9.525 19.189", "Si 3.868 5.441 21.114", "Si -5.756 6.803 21.115", "Si 1.947 2.720 23.040", "Si -3.827 9.526 23.039", "Si 3.876 5.442 24.964", "Si -5.748 6.805 24.966", "Si 1.955 2.721 26.892", "Si -3.819 9.527 26.888", "Si 3.884 5.444 28.812", "Si -5.740 6.806 28.819", "Si 1.963 2.723 30.746", "Si -3.811 9.528 30.735", "Si -1.910 2.718 19.189", "Si 0.015 4.080 19.189", "Si 0.019 5.441 21.114", "Si 1.944 6.803 21.115", "Si -1.902 2.720 23.040", "Si 0.023 4.082 23.039", "Si 0.026 5.442 24.964", "Si 1.951 6.805 24.966", "Si -1.895 2.721 26.892", "Si 0.030 4.083 26.888", "Si 0.034 5.444 28.812", "Si 1.959 6.806 28.819", "Si -1.886 2.723 30.746", "Si 0.039 4.084 30.735", "Si -3.807 5.452 32.651", "Si -1.882 6.806 32.673", "Si -1.878 8.170 34.596", "Si -3.802 4.075 34.555", "Si -3.806 5.462 36.470", "Si -1.880 6.888 36.571", "Si -3.816 4.119 38.434", "Ni -1.894 8.180 38.553", "Si -3.820 6.965 38.587", "Ni -3.821 5.501 40.384", "Si -5.748 4.171 40.319", "Si -5.744 6.857 40.415", "Ni -1.900 8.260 42.276", "Si -3.824 6.905 42.245", "Si -3.822 9.593 42.256", "Si 3.893 5.452 32.651", "Si -5.732 6.806 32.673", "Si 1.972 2.726 34.596", "Si -3.802 9.519 34.555", "Si 0.044 0.018 36.470", "Si -5.730 6.888 36.571", "Si -3.816 9.563 38.434", "Ni 1.956 2.736 38.553", "Si 0.030 1.521 38.587", "Ni 0.028 0.057 40.383", "Si 1.951 4.171 40.319", "Si -1.894 1.413 40.415", "Ni 1.950 2.816 42.276", "Si 0.026 1.461 42.245", "Si 0.027 4.149 42.256", "Si 0.043 5.452 32.651", "Si 1.968 6.806 32.673", "Si -1.878 2.726 34.596", "Si 0.047 4.075 34.555", "Si 0.044 5.462 36.470", "Si -1.880 1.443 36.571", "Si 0.034 4.119 38.434", "Ni -1.894 2.736 38.553", "Si 0.030 6.965 38.587", "Ni 0.028 5.501 40.384", "Si -1.898 4.171 40.319", "Si -1.894 6.857 40.415", "Ni -1.900 2.816 42.276", "Si 0.026 6.905 42.245", "Si -3.822 4.149 42.256", "Ni 0.026 5.546 44.134", "Si -1.899 4.193 44.146", "Si -1.896 6.887 44.160", "Ni -1.894 2.823 46.050", "Si 0.030 6.910 46.032", "Si -3.815 4.171 46.030", "Ni 0.039 5.539 47.912", "Si -1.888 4.186 47.941", "Si -1.884 6.889 47.935", "Ni -1.880 2.807 49.835", "Si 0.043 6.892 49.826", "Si -3.804 4.172 49.820", "Ni 0.048 5.527 51.719", "Si -1.877 4.179 51.719", "Si -1.877 6.875 51.719", "Ni -1.876 2.805 53.607", "Si 0.049 6.901 53.607", "Si -3.801 4.153 53.607", "Ni 0.026 0.102 44.134", "Si 1.950 4.193 44.146", "Si -1.896 1.443 44.160", "Ni 1.956 2.823 46.050", "Si 0.030 1.466 46.032", "Si 0.034 4.171 46.030", "Ni 0.039 0.095 47.912", "Si 1.962 4.186 47.941", "Si -1.884 1.445 47.935", "Ni 1.969 2.807 49.835", "Si 0.043 1.447 49.826", "Si 0.045 4.173 49.820", "Ni 0.048 0.083 51.719", "Si 1.972 4.179 51.719", "Si -1.877 1.431 51.719", "Ni 1.974 2.805 53.607", "Si 0.049 1.457 53.607", "Si 0.049 4.153 53.607", "Ni -3.823 5.546 44.134", "Si -5.749 4.193 44.146", "Si -5.745 6.887 44.160", "Ni -1.894 8.267 46.050", "Si -3.820 6.910 46.032", "Si -3.815 9.616 46.030", "Ni -3.811 5.539 47.912", "Si -5.737 4.186 47.941", "Si -5.733 6.889 47.935", "Ni -1.880 8.252 49.835", "Si -3.806 6.892 49.826", "Si -3.804 9.617 49.820", "Ni -3.802 5.527 51.719", "Si -5.727 4.179 51.719", "Si -5.727 6.875 51.719", "Ni -1.876 8.249 53.607", "Si -3.801 6.901 53.607", "Si -3.801 9.598 53.607"], "doped": ["Si -1.930 8.170 7.597", "Si -3.856 4.066 7.596", "Si -3.855 5.438 9.505", "Si -1.930 6.798 9.506", "Si -1.923 8.142 11.433", "Si -3.848 4.059 11.423", "Si -3.843 5.399 13.355", "Si -1.918 6.761 13.349", "Si -1.913 8.103 15.280", "Si -3.837 4.020 15.273", "Si -3.832 5.361 17.205", "Si -1.907 6.723 17.197", "Si 1.919 2.726 7.597", "Si -3.855 9.510 7.597", "Si 3.844 5.438 9.506", "Si -5.780 6.798 9.505", "Si 1.926 2.698 11.433", "Si -3.848 9.503 11.424", "Si 3.856 5.399 13.356", "Si -5.767 6.761 13.349", "Si 1.937 2.658 15.281", "Si -3.837 9.464 15.274", "Si 3.867 5.362 17.207", "Si -5.756 6.723 17.200", "Si -1.930 2.726 7.596", "Si -0.006 4.066 7.597", "Si -0.006 5.438 9.506", "Si 1.919 6.797 9.505", "Si -1.923 2.697 11.433", "Si 0.001 4.058 11.423", "Si 0.007 5.399 13.355", "Si 1.932 6.761 13.349", "Si -1.913 2.658 15.281", "Si 0.013 4.020 15.273", "Si 0.018 5.362 17.205", "Si 1.943 6.723 17.199", "H -1.930 7.302 6.381", "H -3.857 4.933 6.380", "H -5.780 7.303 6.380", "H -3.855 10.377 6.380", "H -1.929 1.858 6.380", "H -0.006 4.934 6.380", "Si -1.902 8.065 19.129", "Si -3.826 3.982 19.124", "Si -3.821 5.323 21.056", "Si -1.896 6.685 21.046", "Si -1.892 8.027 22.976", "Si -3.816 3.944 22.974", "Si -3.811 5.285 24.907", "Si -1.886 6.646 24.891", "Si -1.883 7.989 26.818", "Si -3.807 3.904 26.826", "Si -3.802 5.242 28.761", "Si -1.881 6.607 28.728", "Si -1.881 7.953 30.651", "Si -3.793 3.851 30.678", "Si 1.948 2.620 19.132", "Si -3.826 9.427 19.126", "Si 3.878 5.324 21.059", "Si -5.745 6.685 21.051", "Si 1.959 2.583 22.983", "Si -3.816 9.389 22.979", "Si 3.889 5.287 24.913", "Si -5.735 6.648 24.903", "Si 1.970 2.544 26.837", "Si -3.805 9.353 26.835", "Si 3.900 5.250 28.773", "Si -5.722 6.611 28.759", "Si 1.980 2.513 30.690", "Si -3.799 9.325 30.705", "Si -1.901 2.621 19.131", "Si 0.024 3.982 19.123", "Si 0.029 5.324 21.054", "Si 1.954 6.686 21.050", "Si -1.890 2.583 22.982", "Si 0.035 3.945 22.972", "Si 0.040 5.287 24.903", "Si 1.965 6.649 24.902", "Si -1.879 2.546 26.835", "Si 0.046 3.908 26.821", "Si 0.051 5.254 28.748", "Si 1.978 6.613 28.756", "Si -1.859 2.506 30.693", "Si 0.060 3.876 30.662", "Si -3.813 5.201 32.601", "Si -1.875 6.531 32.526", "Si -1.847 7.890 34.406", "Si -3.835 3.885 34.560", "Si -3.802 5.439 36.455", "Si -1.695 6.331 36.206", "Si -3.652 4.351 38.572", "Y -1.940 8.863 37.183", "Si -3.846 7.094 38.547", "Ni -3.784 5.679 40.417", "Si -5.771 4.290 40.184", "Si -5.816 6.877 40.441", "Ni -1.917 8.377 42.182", "Si -3.862 7.015 42.272", "Si -3.891 9.635 42.282", "Si 3.915 5.226 32.650", "Si -5.704 6.570 32.603", "Si 2.021 2.448 34.534", "Si -3.788 9.291 34.578", "Si -0.049 -0.014 36.474", "Si -5.781 6.798 36.625", "Si -4.149 9.676 38.564", "Ni 1.807 2.711 38.573", "Si -0.110 1.516 38.620", "Ni -0.085 0.103 40.447", "Si 1.817 4.194 40.361", "Si -1.997 1.461 40.411", "Ni 1.856 2.852 42.284", "Si -0.056 1.507 42.278", "Si -0.049 4.210 42.242", "Si 0.080 5.219 32.587", "Si 1.984 6.601 32.637", "Si -1.892 2.554 34.544", "Si 0.121 3.789 34.453", "Si 0.236 5.124 36.346", "Si -1.947 1.371 36.566", "Si -0.076 4.088 38.430", "Ni -2.012 2.738 38.530", "Si -0.152 7.016 38.488", "Ni -0.064 5.548 40.297", "Si -1.939 4.206 40.354", "Si -1.914 7.091 40.240", "Ni -1.973 2.861 42.274", "Si -0.047 6.953 42.210", "Si -3.850 4.266 42.252", "Ni -0.018 5.592 44.110", "Si -1.949 4.240 44.149", "Si -1.919 6.970 44.108", "Ni -1.923 2.857 46.049", "Si 0.003 6.943 46.022", "Si -3.835 4.225 46.024", "Ni 0.028 5.566 47.906", "Si -1.899 4.208 47.945", "Si -1.894 6.922 47.918", "Ni -1.885 2.818 49.837", "Si 0.039 6.903 49.827", "Si -3.807 4.186 49.816", "Ni 0.048 5.527 51.719", "Si -1.877 4.179 51.719", "Si -1.877 6.875 51.719", "Ni -1.876 2.805 53.607", "Si 0.049 6.901 53.607", "Si -3.801 4.153 53.607", "Ni -0.017 0.130 44.156", "Si 1.906 4.231 44.156", "Si -1.939 1.488 44.159", "Ni 1.920 2.856 46.058", "Si -0.001 1.495 46.044", "Si 0.002 4.214 46.016", "Ni 0.029 0.115 47.922", "Si 1.951 4.209 47.947", "Si -1.896 1.470 47.932", "Ni 1.962 2.820 49.838", "Si 0.038 1.458 49.832", "Si 0.038 4.186 49.814", "Ni 0.048 0.083 51.719", "Si 1.972 4.179 51.719", "Si -1.877 1.431 51.719", "Ni 1.974 2.805 53.607", "Si 0.049 1.457 53.607", "Si 0.049 4.153 53.607", "Ni -3.848 5.629 44.144", "Si -5.769 4.256 44.118", "Si -5.795 6.929 44.171", "Ni -1.912 8.314 46.018", "Si -3.843 6.956 46.045", "Si -3.846 9.646 46.038", "Ni -3.816 5.567 47.918", "Si -5.745 4.208 47.935", "Si -5.746 6.911 47.937", "Ni -1.883 8.264 49.830", "Si -3.810 6.904 49.832", "Si -3.810 9.627 49.820", "Ni -3.802 5.527 51.719", "Si -5.727 4.179 51.719", "Si -5.727 6.875 51.719", "Ni -1.876 8.249 53.607", "Si -3.801 6.901 53.607", "Si -3.801 9.598 53.607"]}, "notes_on_the_results": {"warnings": ["At the interface r²SCAN puts Y 1.47 eV lower in place of Si, so the main values aren't those of its lowest site.", "Inside NiSi₂, r²SCAN puts Y 2.41 eV lower in place of Si, so the main value from there isn't counted from its lowest site.", "In r²SCAN the segregation energy from NiSi₂ changes by −0.29 eV at the lower density, so the main value isn't a lone dopant's."]}, "run_times": ["r²SCAN relaxation in our DFT code, 26 runs (183 to 184 atoms): 166 to 558 s each on 16 vCPUs (AMD EPYC).", "search of the dopant's sites with the learned potential PET-MAD (183 atoms): 693 s on 16 vCPUs (AMD EPYC).", "r²SCAN single point in our DFT code, 17 runs (2 to 183 atoms): 3 to 504 s each on 16 vCPUs (AMD EPYC).", "HSE06 single point in our DFT code, 8 runs (183 atoms): 316 to 484 s each on 32 vCPUs (AMD EPYC).", "HSE06 single point in our DFT code (2 atoms): 7 s on 16 vCPUs (AMD EPYC).", "HSE06 single point in our DFT code (3 atoms): 26 s on 16 vCPUs (AMD EPYC).", "r²SCAN relaxation in our DFT code, 4 runs (366 atoms): 145 to 581 s each on 32 vCPUs (AMD EPYC).", "r²SCAN single point in our DFT code, 3 runs (366 atoms): 187 to 411 s each on 32 vCPUs (AMD EPYC).", "r²SCAN band edges of a bulk crystal in our DFT code, 2 runs (2 atoms): 5 s each on 16 vCPUs (AMD EPYC).", "HSE06 band edges of a bulk crystal in our DFT code (2 atoms): 7 s on 16 vCPUs (AMD EPYC)."]}